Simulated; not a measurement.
{"material": "amorphous Ta₀.₈Ti₀.₂O₂.₄ on GaN", "family": "amorphous insulators on GaN and silicon carbide", "design": {"channel": "GaN", "host": "Ta", "guest": "Ti", "share": 0.2, "nitrogen": 0}, "what": "one periodic stack of amorphous Ta₀.₈Ti₀.₂O₂.₄ and GaN(0001), with two interfaces", "formula": "Ga120Ta24Ti6H18N120O81", "method": "Quenched from the melt with the learned potential PET-MAD, and partly relaxed in r²SCAN with the channel's inner planes held. The barriers use this stack's line-up, HSE06 edges for the channel, and dielectric-dependent PBE0 edges for the vibrating glass. The channel is two mirrored halves, whose backs are capped with hydrogen and face each other across a gap.", "check_against_measurements": {"summary": "Barriers for holes were compared with 18 photoemission values from three groups, mostly of simple oxides on GaN. A change of insulator within one group's values was 0.63 eV off, against 1.03 eV for predicting no change, but among the metal oxides alone it was hardly better than predicting no change. Barriers for electrons failed the same check (1.6 eV off, no better than no change), and oxynitrides, the interface's own dipole and the other properties are unchecked.", "properties": {"barrier for holes": {"bar": "missed, with an error in a change of 0.63 eV, where 0.5 was allowed and predicting no change gives 1.03", "least_change_taken_as_resolved": "0.65 eV"}}, "failed": {"barrier for electrons": "an error in a change of 1.63 eV, against a bar of 0.50 and 1.60 for predicting no change"}}, "known_limit": "Against 12 measured cases on GaN and SiC, ten of this method's conduction edges were within about 0.8 eV, as often high as low. MgO's was about 3 eV too low, and that of an oxide of Al and Ti 1.5 eV too high. So a change in the barrier for electrons between insulators was no better than predicting none.", "caveats": ["By our own rule, a cell is partly crystallised if its cations' strongest Bragg peak is over half a perfect crystal's. Glassy ones have 0.15 to 0.4 of it, and some lie between.", "The hybrid's gaps of these glasses can miss those of real films by about 2 eV either way. Silica's is 9.9 eV against a measured 8.9 (Afanas'ev and Stesmans, 2000), and MgO's barriers on GaN are 2.3 eV for holes and 0.1 for electrons, against a measured 1.2 and 2.8 (Supardan and colleagues, 2019)."], "against_photoemission": "This very pair wasn't compared. In the check's Ta₂O₅ on GaN, the insulator's conduction edge over the channel's valence edge is 0.78 eV above one group's measured value, and the barrier for holes is 0.44 eV above one group's measured value. This design may miss by another amount.", "quench_ps": 13.8, "partly_crystallised": false, "strongest_bragg_peak_of_the_cations": 0.281, "barriers_ev": {"electrons": 1.343, "holes": 0.938}, "r2scan_gap_at_one_k_point_ev": 2.417, "largest_force_left_ev_angstrom": 0.109, "structure_from_learned_potential": {"lattice_angstrom": [[9.567, 5.524, 0.0], [-9.567, 5.524, 0.0], [0.0, 0.0, 46.055]], "sites_fractional": [["Ga", 0.999, 0.4993, 0.6099], ["Ga", 0.1697, 0.8366, 0.61], ["Ga", 0.0011, 0.0035, 0.6096], ["Ga", 0.1647, 0.3332, 0.61], ["Ga", 0.3284, 0.6628, 0.6098], ["Ga", 0.3333, 0.1701, 0.6069], ["Ga", 0.5004, 0.5027, 0.6088], ["Ga", 0.6636, 0.8306, 0.6079], ["Ga", 0.4998, 0.0035, 0.6067], ["Ga", 0.6653, 0.335, 0.6084], ["Ga", 0.8354, 0.6721, 0.6084], ["Ga", 0.8249, 0.1662, 0.6105], ["N", 0.164, 0.667, 0.5962], ["N", 0.3322, 0.0023, 0.5941], ["N", 0.1647, 0.1682, 0.5953], ["N", 0.3311, 0.4979, 0.5949], ["N", 0.4956, 0.8313, 0.5959], ["N", 0.5002, 0.3367, 0.5951], ["N", 0.6658, 0.6657, 0.5943], ["N", 0.8323, 0.0021, 0.5961], ["N", 0.6653, 0.1703, 0.5936], ["N", 0.8344, 0.5037, 0.5956], ["N", 0.0053, 0.8395, 0.5953], ["N", 0.997, 0.3307, 0.5964], ["Ga", 0.1662, 0.6667, 0.5534], ["Ga", 0.3327, 0.9998, 0.5523], ["Ga", 0.1659, 0.1669, 0.5528], ["Ga", 0.3329, 0.4994, 0.5529], ["Ga", 0.499, 0.8324, 0.553], ["Ga", 0.5005, 0.3342, 0.5526], ["Ga", 0.6665, 0.6661, 0.5524], ["Ga", 0.8337, 0.0009, 0.5533], ["Ga", 0.6671, 0.1675, 0.5521], ["Ga", 0.8339, 0.5007, 0.5531], ["Ga", 0.0014, 0.8346, 0.553], ["Ga", 0.9996, 0.3327, 0.5536], ["N", 0.0, 0.5, 0.5389], ["N", 0.1667, 0.8333, 0.5389], ["N", 0.0, 0.0, 0.5389], ["N", 0.1667, 0.3333, 0.5389], ["N", 0.3333, 0.6667, 0.5389], ["N", 0.3333, 0.1667, 0.5389], ["N", 0.5, 0.5, 0.5389], ["N", 0.6667, 0.8333, 0.5389], ["N", 0.5, 0.0, 0.5389], ["N", 0.6667, 0.3333, 0.5389], ["N", 0.8333, 0.6667, 0.5389], ["N", 0.8333, 0.1667, 0.5389], ["Ga", 0.0, 0.5, 0.4964], ["Ga", 0.1667, 0.8333, 0.4964], ["Ga", 0.0, 0.0, 0.4964], ["Ga", 0.1667, 0.3333, 0.4964], ["Ga", 0.3333, 0.6667, 0.4964], ["Ga", 0.3333, 0.1667, 0.4964], ["Ga", 0.5, 0.5, 0.4964], ["Ga", 0.6667, 0.8333, 0.4964], ["Ga", 0.5, 0.0, 0.4964], ["Ga", 0.6667, 0.3333, 0.4964], ["Ga", 0.8333, 0.6667, 0.4964], ["Ga", 0.8333, 0.1667, 0.4964], ["N", 0.1667, 0.6667, 0.4825], ["N", 0.3333, 1.0, 0.4825], ["N", 0.1667, 0.1667, 0.4825], ["N", 0.3333, 0.5, 0.4825], ["N", 0.5, 0.8333, 0.4825], ["N", 0.5, 0.3333, 0.4825], ["N", 0.6667, 0.6667, 0.4825], ["N", 0.8333, 1.0, 0.4825], ["N", 0.6667, 0.1667, 0.4825], ["N", 0.8333, 0.5, 0.4825], ["N", 0.0, 0.8333, 0.4825], ["N", 1.0, 0.3333, 0.4825], ["Ga", 0.1667, 0.6667, 0.44], ["Ga", 0.3333, 1.0, 0.44], ["Ga", 0.1667, 0.1667, 0.44], ["Ga", 0.3333, 0.5, 0.44], ["Ga", 0.5, 0.8333, 0.44], ["Ga", 0.5, 0.3333, 0.44], ["Ga", 0.6667, 0.6667, 0.44], ["Ga", 0.8333, 1.0, 0.44], ["Ga", 0.6667, 0.1667, 0.44], ["Ga", 0.8333, 0.5, 0.44], ["Ga", 0.0, 0.8333, 0.44], ["Ga", 1.0, 0.3333, 0.44], ["N", 0.0, 0.5, 0.4261], ["N", 0.1667, 0.8333, 0.4261], ["N", 0.0, 0.0, 0.4261], ["N", 0.1667, 0.3333, 0.4261], ["N", 0.3333, 0.6667, 0.4261], ["N", 0.3333, 0.1667, 0.4261], ["N", 0.5, 0.5, 0.4261], ["N", 0.6667, 0.8333, 0.4261], ["N", 0.5, 0.0, 0.4261], ["N", 0.6667, 0.3333, 0.4261], ["N", 0.8333, 0.6667, 0.4261], ["N", 0.8333, 0.1667, 0.4261], ["Ga", 0.0, 0.5, 0.3836], ["Ga", 0.1667, 0.8333, 0.3836], ["Ga", 0.0, 0.0, 0.3836], ["Ga", 0.1667, 0.3333, 0.3836], ["Ga", 0.3333, 0.6667, 0.3836], ["Ga", 0.3333, 0.1667, 0.3836], ["Ga", 0.5, 0.5, 0.3836], ["Ga", 0.6667, 0.8333, 0.3836], ["Ga", 0.5, 0.0, 0.3836], ["Ga", 0.6667, 0.3333, 0.3836], ["Ga", 0.8333, 0.6667, 0.3836], ["Ga", 0.8333, 0.1667, 0.3836], ["N", 0.1667, 0.6667, 0.3697], ["N", 0.3333, 1.0, 0.3697], ["N", 0.1667, 0.1667, 0.3697], ["N", 0.3333, 0.5, 0.3697], ["N", 0.5, 0.8333, 0.3697], ["N", 0.5, 0.3333, 0.3697], ["N", 0.6667, 0.6667, 0.3697], ["N", 0.8333, 1.0, 0.3697], ["N", 0.6667, 0.1667, 0.3697], ["N", 0.8333, 0.5, 0.3697], ["N", 0.0, 0.8333, 0.3697], ["N", 1.0, 0.3333, 0.3697], ["H", 0.3333, 1.0, 0.3476], ["H", 0.1667, 0.1667, 0.3476], ["H", 0.3333, 0.5, 0.3476], ["H", 0.5, 0.8333, 0.3476], ["H", 0.6667, 0.6667, 0.3476], ["H", 0.6667, 0.1667, 0.3476], ["H", 0.8333, 0.5, 0.3476], ["H", 0.0, 0.8333, 0.3476], ["H", 1.0, 0.3333, 0.3476], ["Ga", 0.9944, 0.4986, 0.9987], ["Ga", 0.1646, 0.8329, 0.0006], ["Ga", 0.9977, 0.9959, 0.0031], ["Ga", 0.1619, 0.329, 0.9999], ["Ga", 0.3303, 0.6701, 0.9999], ["Ga", 0.3318, 0.1638, 0.0024], ["Ga", 0.4944, 0.497, 0.9997], ["Ga", 0.6594, 0.8272, 0.9976], ["Ga", 0.5072, 0.0067, 0.9995], ["Ga", 0.6658, 0.3388, 0.0021], ["Ga", 0.8329, 0.6658, 0.9995], ["Ga", 0.8331, 0.1636, 0.0006], ["N", 0.1617, 0.6642, 0.0133], ["N", 0.3362, 0.9984, 0.0134], ["N", 0.1645, 0.1648, 0.015], ["N", 0.3275, 0.5003, 0.0133], ["N", 0.4998, 0.836, 0.0134], ["N", 0.4959, 0.333, 0.0151], ["N", 0.6634, 0.6636, 0.0123], ["N", 0.8262, 0.993, 0.0138], ["N", 0.6714, 0.1732, 0.0144], ["N", 0.834, 0.5032, 0.0151], ["N", 0.9971, 0.8299, 0.0153], ["N", 0.9982, 0.3328, 0.0131], ["Ga", 0.1657, 0.6659, 0.0559], ["Ga", 0.3341, 0.9994, 0.0563], ["Ga", 0.1666, 0.1669, 0.057], ["Ga", 0.3326, 0.5002, 0.0559], ["Ga", 0.5005, 0.8339, 0.0559], ["Ga", 0.4998, 0.3339, 0.0569], ["Ga", 0.6666, 0.6665, 0.0556], ["Ga", 0.8314, 0.9984, 0.0563], ["Ga", 0.6674, 0.1676, 0.0566], ["Ga", 0.8342, 0.5011, 0.0567], ["Ga", 0.9994, 0.8321, 0.0569], ["Ga", 1.0, 0.3338, 0.056], ["N", 0.0, 0.5, 0.0703], ["N", 0.1667, 0.8333, 0.0703], ["N", 0.0, 0.0, 0.0703], ["N", 0.1667, 0.3333, 0.0703], ["N", 0.3333, 0.6667, 0.0703], ["N", 0.3333, 0.1667, 0.0703], ["N", 0.5, 0.5, 0.0703], ["N", 0.6667, 0.8333, 0.0703], ["N", 0.5, 0.0, 0.0703], ["N", 0.6667, 0.3333, 0.0703], ["N", 0.8333, 0.6667, 0.0703], ["N", 0.8333, 0.1667, 0.0703], ["Ga", 0.0, 0.5, 0.1128], ["Ga", 0.1667, 0.8333, 0.1128], ["Ga", 0.0, 0.0, 0.1128], ["Ga", 0.1667, 0.3333, 0.1128], ["Ga", 0.3333, 0.6667, 0.1128], ["Ga", 0.3333, 0.1667, 0.1128], ["Ga", 0.5, 0.5, 0.1128], ["Ga", 0.6667, 0.8333, 0.1128], ["Ga", 0.5, 0.0, 0.1128], ["Ga", 0.6667, 0.3333, 0.1128], ["Ga", 0.8333, 0.6667, 0.1128], ["Ga", 0.8333, 0.1667, 0.1128], ["N", 0.1667, 0.6667, 0.1267], ["N", 0.3333, 1.0, 0.1267], ["N", 0.1667, 0.1667, 0.1267], ["N", 0.3333, 0.5, 0.1267], ["N", 0.5, 0.8333, 0.1267], ["N", 0.5, 0.3333, 0.1267], ["N", 0.6667, 0.6667, 0.1267], ["N", 0.8333, 1.0, 0.1267], ["N", 0.6667, 0.1667, 0.1267], ["N", 0.8333, 0.5, 0.1267], ["N", 0.0, 0.8333, 0.1267], ["N", 1.0, 0.3333, 0.1267], ["Ga", 0.1667, 0.6667, 0.1692], ["Ga", 0.3333, 1.0, 0.1692], ["Ga", 0.1667, 0.1667, 0.1692], ["Ga", 0.3333, 0.5, 0.1692], ["Ga", 0.5, 0.8333, 0.1692], ["Ga", 0.5, 0.3333, 0.1692], ["Ga", 0.6667, 0.6667, 0.1692], ["Ga", 0.8333, 1.0, 0.1692], ["Ga", 0.6667, 0.1667, 0.1692], ["Ga", 0.8333, 0.5, 0.1692], ["Ga", 0.0, 0.8333, 0.1692], ["Ga", 1.0, 0.3333, 0.1692], ["N", 0.0, 0.5, 0.1831], ["N", 0.1667, 0.8333, 0.1831], ["N", 0.0, 0.0, 0.1831], ["N", 0.1667, 0.3333, 0.1831], ["N", 0.3333, 0.6667, 0.1831], ["N", 0.3333, 0.1667, 0.1831], ["N", 0.5, 0.5, 0.1831], ["N", 0.6667, 0.8333, 0.1831], ["N", 0.5, 0.0, 0.1831], ["N", 0.6667, 0.3333, 0.1831], ["N", 0.8333, 0.6667, 0.1831], ["N", 0.8333, 0.1667, 0.1831], ["Ga", 0.0, 0.5, 0.2256], ["Ga", 0.1667, 0.8333, 0.2256], ["Ga", 0.0, 0.0, 0.2256], ["Ga", 0.1667, 0.3333, 0.2256], ["Ga", 0.3333, 0.6667, 0.2256], ["Ga", 0.3333, 0.1667, 0.2256], ["Ga", 0.5, 0.5, 0.2256], ["Ga", 0.6667, 0.8333, 0.2256], ["Ga", 0.5, 0.0, 0.2256], ["Ga", 0.6667, 0.3333, 0.2256], ["Ga", 0.8333, 0.6667, 0.2256], ["Ga", 0.8333, 0.1667, 0.2256], ["N", 0.1667, 0.6667, 0.2395], ["N", 0.3333, 1.0, 0.2395], ["N", 0.1667, 0.1667, 0.2395], ["N", 0.3333, 0.5, 0.2395], ["N", 0.5, 0.8333, 0.2395], ["N", 0.5, 0.3333, 0.2395], ["N", 0.6667, 0.6667, 0.2395], ["N", 0.8333, 1.0, 0.2395], ["N", 0.6667, 0.1667, 0.2395], ["N", 0.8333, 0.5, 0.2395], ["N", 0.0, 0.8333, 0.2395], ["N", 1.0, 0.3333, 0.2395], ["H", 0.3333, 1.0, 0.2616], ["H", 0.1667, 0.1667, 0.2616], ["H", 0.3333, 0.5, 0.2616], ["H", 0.5, 0.8333, 0.2616], ["H", 0.6667, 0.6667, 0.2616], ["H", 0.6667, 0.1667, 0.2616], ["H", 0.8333, 0.5, 0.2616], ["H", 0.0, 0.8333, 0.2616], ["H", 1.0, 0.3333, 0.2616], ["O", 0.1119, 0.0761, 0.8616], ["O", 0.9584, 0.1922, 0.8487], ["Ta", 0.4618, 0.2306, 0.7804], ["Ta", 0.1484, 0.1735, 0.6822], ["O", 0.2074, 0.2854, 0.8151], ["Ta", 0.2598, 0.1032, 0.8838], ["O", 0.4432, 0.4744, 0.9606], ["O", 0.1937, 0.832, 0.7922], ["O", 0.4066, 0.2993, 0.9058], ["O", 0.1847, 0.9359, 0.908], ["O", 0.321, 0.8109, 0.7369], ["Ti", 0.2239, 0.8865, 0.7549], ["O", 0.4243, 0.0852, 0.811], ["O", 0.673, 0.3518, 0.6486], ["O", 0.5577, 0.6193, 0.8008], ["O", 0.1454, 0.2833, 0.9596], ["O", 0.0006, 0.0197, 0.6519], ["O", 0.8372, 0.5231, 0.6966], ["O", 0.1444, 0.8481, 0.9618], ["Ta", 0.6161, 0.904, 0.8381], ["O", 0.7802, 0.919, 0.8594], ["O", 0.8514, 0.6747, 0.9582], ["O", 0.3268, 0.0743, 0.7568], ["O", 0.2734, 0.7184, 0.8999], ["O", 0.9827, 0.6721, 0.9125], ["Ta", 0.6313, 0.0484, 0.679], ["O", 0.8468, 0.134, 0.9603], ["Ta", 0.4687, 0.7933, 0.7225], ["Ta", 0.5713, 0.4108, 0.8749], ["Ti", 0.1566, 0.7763, 0.8807], ["O", 0.2125, 0.8632, 0.6495], ["O", 0.8519, 0.7794, 0.8051], ["O", 0.945, 0.9377, 0.9121], ["Ta", 0.8338, 0.361, 0.7799], ["O", 0.9763, 0.4659, 0.6497], ["O", 0.1764, 0.3217, 0.651], ["O", 0.9014, 0.5128, 0.7516], ["Ta", 0.7023, 0.771, 0.7787], ["Ta", 0.8504, 0.6481, 0.8305], ["O", 0.6954, 0.5869, 0.8539], ["O", 0.145, 0.4389, 0.87], ["O", 0.5222, 0.3433, 0.8178], ["Ti", 0.933, 0.0544, 0.8739], ["O", 0.2, 0.0409, 0.6946], ["Ta", 0.3349, 0.0288, 0.6691], ["Ta", 0.0094, 0.8276, 0.9352], ["O", 0.7463, 0.6486, 0.7549], ["O", 0.5042, 0.738, 0.8577], ["Ta", 0.3221, 0.31, 0.9413], ["O", 0.695, 0.3505, 0.8612], ["Ta", 0.8178, 0.3781, 0.6725], ["O", 0.8683, 0.1149, 0.9077], ["O", 0.8281, 0.7645, 0.703], ["O", 0.4849, 0.0855, 0.6958], ["Ta", 0.3153, 0.613, 0.8703], ["Ta", 0.3461, 0.4987, 0.6709], ["Ta", 0.8758, 0.6472, 0.7298], ["O", 0.0025, 0.3935, 0.8022], ["Ti", 0.5907, 0.1983, 0.8379], ["O", 0.4986, 0.0318, 0.6459], ["Ta", 0.1013, 0.3577, 0.8306], ["O", 0.2361, 0.717, 0.8489], ["O", 0.4274, 0.4434, 0.8569], ["O", 0.6139, 0.7918, 0.9577], ["O", 0.4525, 0.8607, 0.8138], ["O", 0.3271, 0.1691, 0.6475], ["O", 0.0536, 0.8008, 0.7365], ["O", 0.4976, 0.8536, 0.6829], ["O", 0.9897, 0.9776, 0.9631], ["O", 0.3347, 0.7096, 0.9605], ["O", 0.0189, 0.1585, 0.7095], ["Ta", 0.8292, 0.8536, 0.6687], ["O", 0.573, 0.0609, 0.9615], ["O", 0.6696, 0.3978, 0.9645], ["O", 0.5687, 0.934, 0.9131], ["O", 0.2652, 0.9472, 0.8597], ["O", 0.6717, 0.8206, 0.6474], ["O", 0.2961, 0.6059, 0.6479], ["O", 0.7147, 0.231, 0.8093], ["O", 0.4397, 0.1979, 0.8647], ["O", 0.6358, 0.3029, 0.7637], ["O", 0.7747, 0.1663, 0.6488], ["O", 0.2992, 0.3343, 0.6966], ["O", 0.3937, 0.3542, 0.7753], ["O", 0.9514, 0.4838, 0.9597], ["Ta", 0.4674, 0.754, 0.9319], ["Ti", 0.3128, 0.8868, 0.823], ["O", 0.7728, 0.2294, 0.6999], ["O", 0.7073, 0.9156, 0.8029], ["O", 0.8599, 0.2289, 0.756], ["O", 0.5563, 0.7497, 0.7522], ["O", 0.1583, 0.1778, 0.9138], ["Ta", 0.4096, 0.4424, 0.8145], ["Ta", 0.8324, 0.0838, 0.73], ["Ta", 0.7046, 0.1082, 0.9318], ["O", 0.8402, 0.5098, 0.8071], ["O", 0.8556, 0.7269, 0.6462], ["O", 0.4129, 0.5992, 0.9072], ["O", 0.4906, 0.5105, 0.6493], ["O", 0.6046, 0.0533, 0.8548], ["Ta", 0.8072, 0.4818, 0.9368], ["O", 0.7469, 0.2873, 0.9212], ["O", 0.3952, 0.6104, 0.7049], ["O", 0.6788, 0.4935, 0.9086], ["Ti", 0.9916, 0.1038, 0.9362], ["O", 0.7802, 0.9917, 0.6894], ["O", 0.2963, 0.5345, 0.8264], ["O", 0.8303, 0.9467, 0.7523], ["O", 0.0036, 0.718, 0.8554], ["O", 0.6268, 0.9923, 0.7267], ["O", 0.3367, 0.1788, 0.9622]]}, "structure_after_r2scan": {"lattice_angstrom": [[9.567, 5.524, 0.0], [-9.567, 5.524, 0.0], [0.0, 0.0, 46.055]], "sites_fractional": [["Ga", 0.9997, 0.4979, 0.6101], ["Ga", 0.1708, 0.8356, 0.6101], ["Ga", 0.0023, 0.0027, 0.6096], ["Ga", 0.1661, 0.3326, 0.6101], ["Ga", 0.3295, 0.6617, 0.61], ["Ga", 0.3345, 0.1688, 0.6072], ["Ga", 0.5016, 0.5022, 0.6088], ["Ga", 0.6653, 0.8297, 0.6082], ["Ga", 0.5011, 0.0022, 0.6068], ["Ga", 0.6666, 0.3345, 0.6088], ["Ga", 0.8365, 0.6714, 0.6083], ["Ga", 0.8262, 0.165, 0.6103], ["N", 0.165, 0.6659, 0.5963], ["N", 0.3336, 0.0016, 0.5942], ["N", 0.1663, 0.1677, 0.5954], ["N", 0.3321, 0.497, 0.5949], ["N", 0.4971, 0.8303, 0.5959], ["N", 0.5013, 0.3358, 0.5953], ["N", 0.6669, 0.6651, 0.5943], ["N", 0.8338, 0.0012, 0.596], ["N", 0.6662, 0.1698, 0.5938], ["N", 0.8354, 0.5028, 0.5957], ["N", 0.0067, 0.8391, 0.5953], ["N", 0.9983, 0.3299, 0.5964], ["Ga", 0.1663, 0.6666, 0.5535], ["Ga", 0.3329, 0.9998, 0.5524], ["Ga", 0.1661, 0.1669, 0.5529], ["Ga", 0.333, 0.4994, 0.553], ["Ga", 0.4992, 0.8323, 0.5531], ["Ga", 0.5007, 0.3341, 0.5528], ["Ga", 0.6666, 0.6661, 0.5525], ["Ga", 0.8338, 0.0008, 0.5533], ["Ga", 0.6671, 0.1675, 0.5523], ["Ga", 0.8339, 0.5005, 0.5532], ["Ga", 0.0016, 0.8347, 0.5531], ["Ga", 0.9998, 0.3326, 0.5536], ["N", 0.0, 0.5, 0.5389], ["N", 0.1667, 0.8333, 0.5389], ["N", 0.0, 0.0, 0.5389], ["N", 0.1667, 0.3333, 0.5389], ["N", 0.3333, 0.6667, 0.5389], ["N", 0.3333, 0.1667, 0.5389], ["N", 0.5, 0.5, 0.5389], ["N", 0.6667, 0.8333, 0.5389], ["N", 0.5, 0.0, 0.5389], ["N", 0.6667, 0.3333, 0.5389], ["N", 0.8333, 0.6667, 0.5389], ["N", 0.8333, 0.1667, 0.5389], ["Ga", 0.0, 0.5, 0.4964], ["Ga", 0.1667, 0.8333, 0.4964], ["Ga", 0.0, 0.0, 0.4964], ["Ga", 0.1667, 0.3333, 0.4964], ["Ga", 0.3333, 0.6667, 0.4964], ["Ga", 0.3333, 0.1667, 0.4964], ["Ga", 0.5, 0.5, 0.4964], ["Ga", 0.6667, 0.8333, 0.4964], ["Ga", 0.5, 0.0, 0.4964], ["Ga", 0.6667, 0.3333, 0.4964], ["Ga", 0.8333, 0.6667, 0.4964], ["Ga", 0.8333, 0.1667, 0.4964], ["N", 0.1667, 0.6667, 0.4825], ["N", 0.3333, 1.0, 0.4825], ["N", 0.1667, 0.1667, 0.4825], ["N", 0.3333, 0.5, 0.4825], ["N", 0.5, 0.8333, 0.4825], ["N", 0.5, 0.3333, 0.4825], ["N", 0.6667, 0.6667, 0.4825], ["N", 0.8333, 1.0, 0.4825], ["N", 0.6667, 0.1667, 0.4825], ["N", 0.8333, 0.5, 0.4825], ["N", 0.0, 0.8333, 0.4825], ["N", 1.0, 0.3333, 0.4825], ["Ga", 0.1667, 0.6667, 0.44], ["Ga", 0.3333, 1.0, 0.44], ["Ga", 0.1667, 0.1667, 0.44], ["Ga", 0.3333, 0.5, 0.44], ["Ga", 0.5, 0.8333, 0.44], ["Ga", 0.5, 0.3333, 0.44], ["Ga", 0.6667, 0.6667, 0.44], ["Ga", 0.8333, 1.0, 0.44], ["Ga", 0.6667, 0.1667, 0.44], ["Ga", 0.8333, 0.5, 0.44], ["Ga", 0.0, 0.8333, 0.44], ["Ga", 1.0, 0.3333, 0.44], ["N", 0.0, 0.5, 0.4261], ["N", 0.1667, 0.8333, 0.4261], ["N", 0.0, 0.0, 0.4261], ["N", 0.1667, 0.3333, 0.4261], ["N", 0.3333, 0.6667, 0.4261], ["N", 0.3333, 0.1667, 0.4261], ["N", 0.5, 0.5, 0.4261], ["N", 0.6667, 0.8333, 0.4261], ["N", 0.5, 0.0, 0.4261], ["N", 0.6667, 0.3333, 0.4261], ["N", 0.8333, 0.6667, 0.4261], ["N", 0.8333, 0.1667, 0.4261], ["Ga", 0.0, 0.5, 0.3836], ["Ga", 0.1667, 0.8333, 0.3836], ["Ga", 0.0, 0.0, 0.3836], ["Ga", 0.1667, 0.3333, 0.3836], ["Ga", 0.3333, 0.6667, 0.3836], ["Ga", 0.3333, 0.1667, 0.3836], ["Ga", 0.5, 0.5, 0.3836], ["Ga", 0.6667, 0.8333, 0.3836], ["Ga", 0.5, 0.0, 0.3836], ["Ga", 0.6667, 0.3333, 0.3836], ["Ga", 0.8333, 0.6667, 0.3836], ["Ga", 0.8333, 0.1667, 0.3836], ["N", 0.1667, 0.6667, 0.3697], ["N", 0.3333, 1.0, 0.3697], ["N", 0.1667, 0.1667, 0.3697], ["N", 0.3333, 0.5, 0.3697], ["N", 0.5, 0.8333, 0.3697], ["N", 0.5, 0.3333, 0.3697], ["N", 0.6667, 0.6667, 0.3697], ["N", 0.8333, 1.0, 0.3697], ["N", 0.6667, 0.1667, 0.3697], ["N", 0.8333, 0.5, 0.3697], ["N", 0.0, 0.8333, 0.3697], ["N", 1.0, 0.3333, 0.3697], ["H", 0.3333, 1.0, 0.3476], ["H", 0.1667, 0.1667, 0.3476], ["H", 0.3333, 0.5, 0.3476], ["H", 0.5, 0.8333, 0.3476], ["H", 0.6667, 0.6667, 0.3476], ["H", 0.6667, 0.1667, 0.3476], ["H", 0.8333, 0.5, 0.3476], ["H", 0.0, 0.8333, 0.3476], ["H", 1.0, 0.3333, 0.3476], ["Ga", 0.9963, 0.4985, 0.9989], ["Ga", 0.1665, 0.8337, 0.0006], ["Ga", 0.9985, 0.9957, 0.0029], ["Ga", 0.1638, 0.3292, 0.9996], ["Ga", 0.3319, 0.6704, 0.9998], ["Ga", 0.3335, 0.1649, 0.0021], ["Ga", 0.4962, 0.4976, 0.9997], ["Ga", 0.6603, 0.8276, 0.9974], ["Ga", 0.5089, 0.0075, 0.9991], ["Ga", 0.6678, 0.3394, 0.0019], ["Ga", 0.8347, 0.6662, 0.9992], ["Ga", 0.8347, 0.1635, 0.0005], ["N", 0.1635, 0.6649, 0.0134], ["N", 0.3382, 0.9997, 0.0134], ["N", 0.1656, 0.1648, 0.0149], ["N", 0.329, 0.5004, 0.0132], ["N", 0.501, 0.8368, 0.0134], ["N", 0.4981, 0.3337, 0.015], ["N", 0.6653, 0.6644, 0.0122], ["N", 0.8275, 0.9931, 0.0138], ["N", 0.6733, 0.1737, 0.0143], ["N", 0.8358, 0.504, 0.0151], ["N", 0.9985, 0.8301, 0.0152], ["N", 1.0, 0.3325, 0.0131], ["Ga", 0.1659, 0.666, 0.0559], ["Ga", 0.3344, 0.9996, 0.0562], ["Ga", 0.1667, 0.1669, 0.0569], ["Ga", 0.3325, 0.5001, 0.0559], ["Ga", 0.5006, 0.8341, 0.0558], ["Ga", 0.5, 0.334, 0.0568], ["Ga", 0.667, 0.6667, 0.0554], ["Ga", 0.8315, 0.9983, 0.0562], ["Ga", 0.6676, 0.1677, 0.0565], ["Ga", 0.8343, 0.5013, 0.0566], ["Ga", 0.9993, 0.832, 0.0568], ["Ga", 0.0002, 0.3337, 0.0559], ["N", 0.0, 0.5, 0.0703], ["N", 0.1667, 0.8333, 0.0703], ["N", 0.0, 0.0, 0.0703], ["N", 0.1667, 0.3333, 0.0703], ["N", 0.3333, 0.6667, 0.0703], ["N", 0.3333, 0.1667, 0.0703], ["N", 0.5, 0.5, 0.0703], ["N", 0.6667, 0.8333, 0.0703], ["N", 0.5, 0.0, 0.0703], ["N", 0.6667, 0.3333, 0.0703], ["N", 0.8333, 0.6667, 0.0703], ["N", 0.8333, 0.1667, 0.0703], ["Ga", 0.0, 0.5, 0.1128], ["Ga", 0.1667, 0.8333, 0.1128], ["Ga", 0.0, 0.0, 0.1128], ["Ga", 0.1667, 0.3333, 0.1128], ["Ga", 0.3333, 0.6667, 0.1128], ["Ga", 0.3333, 0.1667, 0.1128], ["Ga", 0.5, 0.5, 0.1128], ["Ga", 0.6667, 0.8333, 0.1128], ["Ga", 0.5, 0.0, 0.1128], ["Ga", 0.6667, 0.3333, 0.1128], ["Ga", 0.8333, 0.6667, 0.1128], ["Ga", 0.8333, 0.1667, 0.1128], ["N", 0.1667, 0.6667, 0.1267], ["N", 0.3333, 1.0, 0.1267], ["N", 0.1667, 0.1667, 0.1267], ["N", 0.3333, 0.5, 0.1267], ["N", 0.5, 0.8333, 0.1267], ["N", 0.5, 0.3333, 0.1267], ["N", 0.6667, 0.6667, 0.1267], ["N", 0.8333, 1.0, 0.1267], ["N", 0.6667, 0.1667, 0.1267], ["N", 0.8333, 0.5, 0.1267], ["N", 0.0, 0.8333, 0.1267], ["N", 1.0, 0.3333, 0.1267], ["Ga", 0.1667, 0.6667, 0.1692], ["Ga", 0.3333, 1.0, 0.1692], ["Ga", 0.1667, 0.1667, 0.1692], ["Ga", 0.3333, 0.5, 0.1692], ["Ga", 0.5, 0.8333, 0.1692], ["Ga", 0.5, 0.3333, 0.1692], ["Ga", 0.6667, 0.6667, 0.1692], ["Ga", 0.8333, 1.0, 0.1692], ["Ga", 0.6667, 0.1667, 0.1692], ["Ga", 0.8333, 0.5, 0.1692], ["Ga", 0.0, 0.8333, 0.1692], ["Ga", 1.0, 0.3333, 0.1692], ["N", 0.0, 0.5, 0.1831], ["N", 0.1667, 0.8333, 0.1831], ["N", 0.0, 0.0, 0.1831], ["N", 0.1667, 0.3333, 0.1831], ["N", 0.3333, 0.6667, 0.1831], ["N", 0.3333, 0.1667, 0.1831], ["N", 0.5, 0.5, 0.1831], ["N", 0.6667, 0.8333, 0.1831], ["N", 0.5, 0.0, 0.1831], ["N", 0.6667, 0.3333, 0.1831], ["N", 0.8333, 0.6667, 0.1831], ["N", 0.8333, 0.1667, 0.1831], ["Ga", 0.0, 0.5, 0.2256], ["Ga", 0.1667, 0.8333, 0.2256], ["Ga", 0.0, 0.0, 0.2256], ["Ga", 0.1667, 0.3333, 0.2256], ["Ga", 0.3333, 0.6667, 0.2256], ["Ga", 0.3333, 0.1667, 0.2256], ["Ga", 0.5, 0.5, 0.2256], ["Ga", 0.6667, 0.8333, 0.2256], ["Ga", 0.5, 0.0, 0.2256], ["Ga", 0.6667, 0.3333, 0.2256], ["Ga", 0.8333, 0.6667, 0.2256], ["Ga", 0.8333, 0.1667, 0.2256], ["N", 0.1667, 0.6667, 0.2395], ["N", 0.3333, 1.0, 0.2395], ["N", 0.1667, 0.1667, 0.2395], ["N", 0.3333, 0.5, 0.2395], ["N", 0.5, 0.8333, 0.2395], ["N", 0.5, 0.3333, 0.2395], ["N", 0.6667, 0.6667, 0.2395], ["N", 0.8333, 1.0, 0.2395], ["N", 0.6667, 0.1667, 0.2395], ["N", 0.8333, 0.5, 0.2395], ["N", 0.0, 0.8333, 0.2395], ["N", 1.0, 0.3333, 0.2395], ["H", 0.3333, 1.0, 0.2616], ["H", 0.1667, 0.1667, 0.2616], ["H", 0.3333, 0.5, 0.2616], ["H", 0.5, 0.8333, 0.2616], ["H", 0.6667, 0.6667, 0.2616], ["H", 0.6667, 0.1667, 0.2616], ["H", 0.8333, 0.5, 0.2616], ["H", 0.0, 0.8333, 0.2616], ["H", 1.0, 0.3333, 0.2616], ["O", 0.1244, 0.0743, 0.8614], ["O", 0.9721, 0.1946, 0.8494], ["Ta", 0.4751, 0.2311, 0.7811], ["Ta", 0.1541, 0.172, 0.6822], ["O", 0.2189, 0.2856, 0.8154], ["Ta", 0.2706, 0.1027, 0.8842], ["O", 0.4471, 0.4748, 0.9608], ["O", 0.203, 0.8312, 0.7936], ["O", 0.4106, 0.2969, 0.9056], ["O", 0.1918, 0.9337, 0.9082], ["O", 0.329, 0.8066, 0.7389], ["Ti", 0.2336, 0.8849, 0.7563], ["O", 0.4371, 0.0864, 0.8122], ["O", 0.6752, 0.3481, 0.649], ["O", 0.5697, 0.6212, 0.8008], ["O", 0.1491, 0.2841, 0.9594], ["O", 0.0047, 0.0184, 0.6519], ["O", 0.843, 0.5197, 0.697], ["O", 0.1499, 0.8503, 0.9619], ["Ta", 0.6311, 0.9054, 0.8384], ["O", 0.7968, 0.9186, 0.8589], ["O", 0.8565, 0.674, 0.9581], ["O", 0.3401, 0.0727, 0.7579], ["O", 0.294, 0.7232, 0.9007], ["O", 0.9897, 0.669, 0.9131], ["Ta", 0.6352, 0.0444, 0.6792], ["O", 0.8507, 0.1328, 0.9605], ["Ta", 0.475, 0.789, 0.7233], ["Ta", 0.5805, 0.4122, 0.8748], ["Ti", 0.1721, 0.7772, 0.8812], ["O", 0.214, 0.8619, 0.6495], ["O", 0.8642, 0.7808, 0.8051], ["O", 0.9532, 0.9373, 0.9118], ["Ta", 0.8457, 0.3628, 0.7801], ["O", 0.9781, 0.4623, 0.6496], ["O", 0.18, 0.3209, 0.651], ["O", 0.9129, 0.5131, 0.7518], ["Ta", 0.7161, 0.7732, 0.7785], ["Ta", 0.8663, 0.6516, 0.8307], ["O", 0.7098, 0.5873, 0.8539], ["O", 0.1586, 0.4398, 0.8703], ["O", 0.532, 0.3453, 0.8184], ["Ti", 0.9465, 0.0547, 0.8742], ["O", 0.2045, 0.0393, 0.695], ["Ta", 0.338, 0.0256, 0.6694], ["Ta", 0.0143, 0.8255, 0.9352], ["O", 0.7583, 0.6488, 0.7549], ["O", 0.52, 0.7398, 0.8582], ["Ta", 0.3264, 0.3124, 0.9409], ["O", 0.7059, 0.3511, 0.8618], ["Ta", 0.8205, 0.3744, 0.6726], ["O", 0.8738, 0.1118, 0.9078], ["O", 0.8407, 0.7657, 0.7028], ["O", 0.4893, 0.0823, 0.6958], ["Ta", 0.3309, 0.6112, 0.8702], ["Ta", 0.3498, 0.4975, 0.6709], ["Ta", 0.8868, 0.6475, 0.7297], ["O", 0.0136, 0.3923, 0.8022], ["Ti", 0.605, 0.1979, 0.839], ["O", 0.4993, 0.0248, 0.6461], ["Ta", 0.1137, 0.3587, 0.8307], ["O", 0.251, 0.7177, 0.8499], ["O", 0.4389, 0.4496, 0.857], ["O", 0.6158, 0.7953, 0.9578], ["O", 0.466, 0.862, 0.8146], ["O", 0.3299, 0.1662, 0.6479], ["O", 0.0647, 0.8003, 0.7372], ["O", 0.5028, 0.8501, 0.6837], ["O", 0.9923, 0.9757, 0.9631], ["O", 0.3354, 0.7042, 0.9605], ["O", 0.0235, 0.1574, 0.7092], ["Ta", 0.8345, 0.8527, 0.6688], ["O", 0.5767, 0.0615, 0.9613], ["O", 0.6749, 0.3961, 0.9641], ["O", 0.5739, 0.933, 0.9129], ["O", 0.2833, 0.9484, 0.8611], ["O", 0.6763, 0.8218, 0.6475], ["O", 0.3001, 0.606, 0.6481], ["O", 0.7252, 0.2323, 0.8096], ["O", 0.4514, 0.1998, 0.865], ["O", 0.6484, 0.3052, 0.7641], ["O", 0.7773, 0.1618, 0.6488], ["O", 0.3052, 0.3329, 0.6962], ["O", 0.4064, 0.3539, 0.7753], ["O", 0.9569, 0.4822, 0.9599], ["Ta", 0.4673, 0.7514, 0.9315], ["Ti", 0.3267, 0.889, 0.8238], ["O", 0.7778, 0.2255, 0.6999], ["O", 0.719, 0.9167, 0.8028], ["O", 0.8677, 0.2287, 0.7561], ["O", 0.5687, 0.7463, 0.7517], ["O", 0.163, 0.1766, 0.9136], ["Ta", 0.4213, 0.444, 0.814], ["Ta", 0.8379, 0.083, 0.7301], ["Ta", 0.7088, 0.1055, 0.9317], ["O", 0.8552, 0.512, 0.8078], ["O", 0.8568, 0.7241, 0.6461], ["O", 0.4212, 0.5943, 0.9076], ["O", 0.4945, 0.5099, 0.6493], ["O", 0.6231, 0.0555, 0.8558], ["Ta", 0.8136, 0.4786, 0.9366], ["O", 0.7546, 0.2865, 0.9211], ["O", 0.3968, 0.6065, 0.7053], ["O", 0.6838, 0.492, 0.9088], ["Ti", 0.9963, 0.1035, 0.9363], ["O", 0.7841, 0.9878, 0.6897], ["O", 0.3082, 0.5362, 0.8262], ["O", 0.8388, 0.9466, 0.7523], ["O", 0.0207, 0.7243, 0.8555], ["O", 0.6326, 0.9895, 0.7274], ["O", 0.3399, 0.1814, 0.9621]]}, "definitions": "The barrier for holes is the channel's valence edge less the insulator's, and that for electrons is the insulator's conduction edge less the channel's. By our own rule, the glass's valence edge passes over one filled level for every 20 anions, which in oxides usually puts it 0.2 to 0.7 eV under the highest, and with nitrogen can put it further. Its conduction edge passes over up to as many empty levels that are spread over fewer than ten atoms.", "run_times": ["r²SCAN and HSE06 on the channel's crystal (4 atoms): 11 s on 16 vCPUs (Intel Xeon).", "melt, quench and vibrations of the glass with PET-MAD, 6 runs (102 atoms): 1,696 to 1,771 s each on 4 vCPUs (AMD EPYC).", "r²SCAN relaxation of the glass in the DFT code, 6 runs (102 atoms): 335 to 1,285 s each on 16 vCPUs (AMD EPYC, Intel Xeon).", "levels of the glass in the DFT code, once with HSE06 and twice with dielectric-dependent PBE0, 6 runs (102 atoms): 290 to 463 s each on 16 vCPUs (AMD EPYC, Intel Xeon).", "melt and quench of the insulator on the channel with PET-MAD, 10 runs (279 atoms): 1,245 to 2,553 s each on 16 vCPUs (AMD EPYC).", "r²SCAN relaxation of the stack in the DFT code, 10 runs (369 atoms): 307 to 922 s each on 16 vCPUs (AMD EPYC, Intel Xeon)."]}